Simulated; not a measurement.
{"step": "H2* + I* → HI* + H*", "covered_by": "I*, 9 in the cell, or 6.5 a nm²", "face": "Al₃Ta(110)", "about": "Part of a network of reactions for the thermal atomic layer deposition of Al3Ta on itself. The slab was cut from the crystal at rev-vdW-DF2's lattice (a = 3.846, c = 8.550 Å), and is 8.1 Å thick, with its lowest 57% of atoms held and Al outermost. In rev-vdW-DF2 it had the lowest surface energy of 23 endings of 9 low-index faces that aren't polar, each in its smallest cell, at chemical potentials midway between those of the film's equilibria with its two neighbouring solids. In rev-vdW-DF2's tests of this slab with Cl, CO and an adatom, a finer k-mesh than the energies' moved an energy of adsorption by up to 0.01 eV (0.7%), a wider cell (where the site was the same) by 0.01 eV (0.6%), and more held layers by 0.04 eV (2.3%), where the percentages are of those energies' mean size.", "method": "Plane-wave PAW DFT in our DFT code. rev-vdW-DF2 made the structures and vibrations, from starts that learned potentials proposed, and r²SCAN+rVV10, optB88-vdW and RPBE are single points on those structures. optB88-vdW is close kin to rev-vdW-DF2, so their agreement shows little. RPBE has no dispersion, so it binds large fragments too weakly, to the slab and to each other. A star marks what is adsorbed. Energies are electronic, with no zero-point energy unless they say so. PET-MAD ran with D3 dispersion. The slab is Al66Ta18, with its lowest 48 atoms held, in a cell of 1.40 nm² by 27.5 Å, with a dipole correction. Its k-mesh is 2×2 shifted for structures and 3×3 for energies, which are extrapolated from a Gaussian smearing of 0.2 eV. Each energy had a search for lower electronic states. rev-vdW-DF2's also tested for a magnet, and the other methods have spin only where it found one. In a bond or a structure the slab's atoms are marked (s) and the layer's (l), and z is from the slab's highest atom under the layer alone. Atoms count as bonded within 1.22 times the sum of their covalent radii plus 0.1 Å, and hollows of different stacking aren't told apart. Wavenumbers are with the slab held still, so by the reduced mass the stretch of a bond to one of its atoms is too low, by up to about half where that atom is much the lighter. The layer is held still too, so the stretch of a heavy atom's bond to one of its light atoms can be several times too low. The layer's copies are spectators, and whatever the equation names is added to them. Every structure has that same count, which stay whole on the slab but are arranged anew, and its energy is taken against the layer alone, as its own search arranged it, which needn't be the lowest way. What is added can squeeze the spectators into the rest of a small cell, which can cost more than on a wide face at this coverage. Only a metal atom that is added, bare or in a complex, may bond to spectators, and not if one of its ligands is their like. Any other bond to one counts as another species, and so as another step. Whether such a layer would form, or last at a process's temperature, isn't tested here. Each reactant and product is at its lowest found, in a cell of its own with the whole layer. But H2* was sought by landing the free molecule, so a lower form may lie behind a barrier. A path may pass through such a form, and the values still count from the given one.", "the_layer_alone_in_rev-vdW-DF2": {"copies_by_their_bonds": {"I to 2 Al": 4, "I to 1 Al": 3, "I to 2 Al and 1 Ta": 2}}, "search": "The learned potential PET-MAD began 18 scans and 40 guesses with the bonds half made, tried tops in 112 further arrangements of the spectators, and refined the lowest. DFT tried 2 of its lowest paths, and a lower one may exist. Moves between sites, of the spectators too, are taken to be faster than the step.", "known_errors": ["Against 15 barriers of small molecules on Ru, Rh, Ir and NiAl, derived from measurements (three are those of functionals that match molecular beams, one of them RPBE), the mean absolute error was 0.41 eV (46% of the mean size) in rev-vdW-DF2, 0.50 (55%) in r²SCAN+rVV10, 0.35 (39%) in optB88-vdW and 0.16 (18%) in RPBE. On average rev-vdW-DF2 put the 7 from the gas 0.56 eV (77%) too low, the 5 splittings on the surface 0.29 eV (31%) too low and the 3 recombinations 0.28 eV (22%) too high. In rev-vdW-DF2, 29 differences between them of over 0.2 eV (0.87 on average) were 58% off, and 86% had the right sign. So rev-vdW-DF2 missed our pass mark (0.2 eV and 25%, with differences under 50% off and 85% right in sign). RPBE met it. Trends between faces are barely tested. No measured case had a halogen, a precursor or a large ligand, or was on Mo or a silicide.", "That check is of clean faces. Among spectators only two values were checked, water's binding among O on Ru and CO's barrier to burning among O on Rh (with 0.44 of a layer, against the measured 0.5), and the mean absolute error was 0.18 eV (20% of the mean size) in rev-vdW-DF2, 0.33 (37%) in r²SCAN+rVV10, 0.18 (21%) in optB88-vdW and 0.27 (30%) in RPBE. These are too few for a pass.", "A lower arrangement may exist. A fragment that is no step's reactant has seldom had such a start.", "It found one for 1 of the 2 that had none.", "In 14 random cases with no spin in the narrower cells, VASP's r²SCAN+rVV10 gave the saddles' heights over their two ends within 0.008 eV of this program's on average (1.0% of their mean size), and 0.04 eV at worst."], "outcome": "On the lowest proposed path DFT couldn't converge this step's saddle, so the barrier is only an estimate, which may be too high or too low. The top is no stationary point: DFT relaxed it with its reacting coordinates held where PET-MAD's path was highest, and with springs on any other bond within the adsorbate that was about to part. ", "top_above_the_reactants_eV": {"clean": {"rev-vdW-DF2": 1.59, "r²SCAN+rVV10": 1.63, "optB88-vdW": 1.62, "RPBE": 1.64}}, "top_above_the_products_eV": {"clean": {"rev-vdW-DF2": 0.03, "r²SCAN+rVV10": 0.01, "optB88-vdW": 0.04, "RPBE": 0.04}}, "reaction_energy_eV": {"covered": {"r²SCAN+rVV10": -0.04, "optB88-vdW": -0.01, "RPBE": -0.37, "signs": "differ"}, "clean": {"rev-vdW-DF2": 1.56, "r²SCAN+rVV10": 1.61, "optB88-vdW": 1.59, "RPBE": 1.6}}, "in_rev-vdW-DF2": {"apart": {"H2*": "it lies clear of the slab", "I*": "I to 2 Al and 1 Ta", "H*": "H to 1 Al and 1 Ta", "HI*": "it lies clear of the slab"}, "at_the_top": {"bonds_to_the_slab_Å": {"H2–Al(s)": [1.72]}, "own_bonds_Å": {"H1–I3": 1.78}, "bader_charge_e": -0.73, "bader_charges_e": {"H1": 0.06, "H2": -0.58, "I3": -0.21}, "work_function_eV": {"the_layer_alone": 5.19, "with_it": 5.34}, "wavenumbers_cm-1": "48i 21 45 176 529 632 791 1004 1481", "to_the_nearest_spectators_Å": ["H2–I(l) 3.05", "I3–I(l) 3.88", "I3–I(l) 3.99"], "structure_Å": "H1 0.00 0.00 2.13; H2 0.65 0.11 1.21; I3 -1.01 -0.07 3.59; Al(s) -0.20 0.82 -0.10; I(l) 3.32 0.96 2.41; I(l) 0.20 3.02 1.57; I(l) 1.62 -2.74 2.22"}}, "doubts": ["Some of these results are doubtful; see the notes after them."], "notes_on_the_results": {"doubts": ["In rev-vdW-DF2 1 of 7 starts of I* didn't stay as they were. The lowest of those moved an atom of the surface by 2.0 Å, 0.76 eV below the given state, which may be short-lived.", "H*, with the layer, moves an atom of the slab by about 1.73 Å, so it doesn't simply lie on the face as that was cut.", "In rev-vdW-DF2 2 of 5 starts of HI* on the clean face didn't stay as they were. The lowest of those became H* + I*, 1.38 eV below the given state, which may be short-lived."]}, "run_times": ["a search for a fragment's layers with the learned potential PET-MAD (102 atoms): 1,970 s on 16 vCPUs (AMD EPYC).", "anneals by molecular dynamics, and relaxations with a learned potential, and not DFT (93 atoms): 127 s on one shared H100.", "relaxations with a learned potential, and not DFT (93 atoms): 2 s on one shared H100.", "rev-vdW-DF2 relaxation of a slab in our DFT code, 5 runs (93 atoms): 80 to 292 s each on 16 vCPUs (AMD EPYC, Intel Xeon).", "rev-vdW-DF2 single point on a slab in our DFT code, with a search for lower electronic states, 4 runs (93 to 96 atoms): 32 to 392 s each on 16 vCPUs (AMD EPYC, Intel Xeon).", "a search for a fragment's poses with the learned potential PET-MAD (86 atoms): 102 s on 16 vCPUs (AMD EPYC).", "a search for a step's saddles with the learned potential PET-MAD, 2 runs (87 to 96 atoms): 2,175 to 3,018 s each on 16 vCPUs (AMD EPYC).", "a search for a fragment's poses among spectators with the learned potential PET-MAD (95 atoms): 285 s on 16 vCPUs (AMD EPYC).", "rev-vdW-DF2 search for a saddle and its ends in our DFT code, with the learned potential PET-MAD choosing the steps (96 atoms): 5,631 s on 16 vCPUs (AMD EPYC).", "r²SCAN+rVV10 single point on a slab in our DFT code, with a search for lower electronic states, 2 runs (93 to 96 atoms): 182 to 356 s each on 16 vCPUs (AMD EPYC, Intel Xeon).", "optB88-vdW single point on a slab in our DFT code, with a search for lower electronic states, 2 runs (93 to 96 atoms): 88 to 115 s each on 16 vCPUs (Intel Xeon).", "RPBE single point on a slab in our DFT code, with a search for lower electronic states, 2 runs (93 to 96 atoms): 66 to 115 s each on 16 vCPUs (Intel Xeon).", "rev-vdW-DF2 force constants of an adsorbate by finite differences in our DFT code (96 atoms): 986 s on 16 vCPUs (Intel Xeon)."]}